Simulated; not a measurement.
{"formula": "RbHgRu2O8", "space_group": "C2/m", "property": "effective masses", "method": {"name": "r²SCAN without spin–orbit coupling or phonons, as the bare bands' conductivity masses, averaged over each edge's carriers at 300 K", "program": "The DFT code and BoltzTraP2 26.3.1"}, "notes": ["A carrier's mass is the harmonic mean over directions.", "The distance to the next band is the least at one k-point, among the states within 0.1 eV of the edge.", "Spin–orbit coupling on its heavy atoms can change the masses markedly.", "The moments are held in their order, which a real crystal may have lost at 300 K. Another order, even of nearly the same energy, can halve or double a heavy mass.", "The remaining notes are on the crystal's structure and ground state.", "The magnetic orders were compared without spin–orbit coupling, which is strong on Ru, and can change which is lowest.", "r²SCAN can choose the wrong magnetic order, or give one to a crystal that really has none."], "caution": "Some of these results are doubtful; see the notes after them.", "structure": {"cell": {"a": 9.926, "b": 6.052, "c": 7.534, "beta": 120.32}, "sites": [["Rb", "2a", 0, 0, 0], ["Hg", "2d", 0, 0.5, 0.5], ["Ru", "4i", 0.2384, 0, 0.6951], ["O", "4i", 0.1327, 0, 0.4284], ["O", "4i", 0.4336, 0, 0.7561], ["O", "8j", 0.1888, 0.2436, 0.7687]], "relaxed_in": "r²SCAN", "starting_structure": "a calculated one from the Alexandria database"}, "values": {"electron_mass_mₑ": 5.6, "electron_masses_by_direction_mₑ": {"along b": 2.2, "at 12° from c": 20, "at 12° from the normal to the bc plane": 40}, "electron_density_of_states_mass_mₑ": 9.3, "effective_density_of_conduction_states_at_300_K_per_cm3": 7.1e+20, "distance_to_the_next_conduction_band_of_its_spin_eV": 0.18, "hole_mass_mₑ": 4.4, "hole_masses_by_direction_mₑ": {"at 10° from a": 2.7, "at 10° from the normal to the ab plane": 6.3, "along b": 6.4}, "hole_density_of_states_mass_mₑ": 4.9, "effective_density_of_valence_states_at_300_K_per_cm3": 2.7e+20, "distance_to_the_next_valence_band_of_its_spin_eV": 0.17}, "ground_state": {"method": "r²SCAN", "program": "dft", "energy_above_hull_meV_per_atom": 83, "magnetic_order": "antiferromagnetic"}, "notes_on_the_results": {"notes": ["The gap of these bands, 0.14 eV, is well under HSE06's, 0.37, but HSE06 can overstate the gaps of such compounds, so either may be the nearer.", "The real crystal may be a metal, without these band edges.", "The magnetic cell is twice as large as the crystal's primitive cell. That folds the bands, so the next band can be the same one, brought from another wavevector.", "The remaining notes are on the crystal's structure and ground state.", "The crystal's relaxation moved far from the starting structure.", "Without a U, the gap in r²SCAN of a compound with moments on an open d shell can be several times too narrow."], "on_the_method": {"known_error": "We have no test on magnets or on bands as narrow as its electrons' and holes', whose masses depend strongly on the functional, and whose real carriers often hop as small polarons."}}, "run_times": {"this_property": ["r²SCAN single point with band energies, 5 runs (24 atoms, 120 k-points, spin-polarised): from 41 s (bands at 82 k-points) to 2.5 min (bands at 320 k-points) on 16 vCPUs, summing to 6.3 min.", "BoltzTraP2, band interpolation and Boltzmann transport (24 atoms, 12 bands, 500 irreducible k-points): 13 s on 4 vCPUs (AMD EPYC).", "Together these used 1.7 vCPU-hours."]}}